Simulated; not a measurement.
{"formula": "CaYRh2", "space_group": "Fm-3m", "property": "orbital make-up of the electronic states", "method": {"name": "r²SCAN, with Löwdin's projections of the states", "program": "our DFT code", "known_error": "In our tests on 61 crystals, our DFT code and VASP agreed within 0.05 eV on a centre and 1 point on a share nine times in ten, but another choice of orbitals often changes a share by 10 to 60% of itself, and typically moves a centre by 0.1 eV, or by 0.3 for an early metal's d and 0.7 for a metal's p."}, "notes": ["Our DFT code projects the states on free atoms' orbitals, made orthogonal by Löwdin's method, and our own script averages over energy, so counts and shares are approximate.", "A shell's centre is the mean energy of the middle 80% of its filled states, over all its element's atoms, and its marks are the means around their 10% and 90% points. Its count includes its share of the bonds, so a formally empty shell has one too.", "Energies are from the Fermi level, and states are counted down to −12 eV, or −17 for Y 4d. A shell may have gaps between its marks, so its centre is a mean and needn't be a level. Weight in a distant band can pull a mark far out, and the centre too.", "Densities of states are of both spins, and are converged to about 5%, except beside narrow peaks and in dips. Those at the Fermi level are averaged over about 0.1 eV, so beside a steep edge they take in its tail.", "The rest of the states lies in shells that aren't named, such as most elements' outer s, or in no orbital, as between the atoms. Most metals' empty p shells aren't projected on, so their neighbours' counts and shares take in part of that weight.", "The empty d shell of Ca is projected on for the shares, and not for the counts.", "The d shells of Ca and Y are wide enough to take in part of the neighbours' states, so their weight in the filled states and at the Fermi level can be too high."], "caution": "The crystal's structure or ground state is in some doubt; see the notes after the results.", "values": {"filled_shells": {"Y 4d": {"electrons_per_atom": 2.0, "centre_eV": -2.22, "lower_mark_eV": -3.2, "upper_mark_eV": -0.7}, "Rh 4d": {"electrons_per_atom": 8.7, "centre_eV": -1.96, "lower_mark_eV": -2.9, "upper_mark_eV": -1.1}}, "states_at_the_fermi_level_per_eV_per_atom": 0.35, "mean_states_per_eV_per_atom_in_ranges_from_the_fermi_level": {"−1.5 to 0 eV": 1.05, "−0.3 to 0 eV": 0.39, "0 to 0.3 eV": 0.37, "0 to 1.5 eV": 0.44}, "shares_at_the_fermi_level_percent": {"Rh 4d": 31, "Y 4d": 24, "Ca 3d": 14, "the rest": 31}, "states_at_the_fermi_level_per_eV_per_atom_of_its_element": {"Ca 3d": 0.19, "Y 4d": 0.33, "Rh 4d": 0.21}}, "structure": {"cell": {"a": 6.794}, "sites": [["Ca", "4a", 0, 0, 0], ["Y", "4b", 0.5, 0.5, 0.5], ["Rh", "8c", 0.25, 0.25, 0.25]], "relaxed_in": "r²SCAN", "starting_structure": "a calculated one from the Alexandria database"}, "ground_state": {"method": "r²SCAN", "program": "our DFT code", "energy_above_hull_meV_per_atom": 33, "magnetic_order": "none"}, "notes_on_the_results": {"notes": ["Within 1.5 eV of the Fermi level the density of states, per eV and atom and averaged over about 0.1 eV, is highest (2.96) at −1.45 eV. It stays above half of that from −2.33 to −1.07 eV, which reaches beyond those 1.5 eV. Within 1.5 eV of the Fermi level it is lowest (0.33) at +0.60 eV.", "The remaining notes are on the crystal's structure and ground state.", "Another structure of this formula, one from Alexandria in space group P4/mmm, lies 15 meV per atom below the crystal."]}, "run_times": {"this_property": ["Our DFT code, r²SCAN single point with density of states, 2 runs (4 atoms, 9×9×9 k-mesh, 17×17×17 k-mesh for the density of states): 14 to 23 s each on 4 vCPUs (Intel Xeon).", "Of these, the runs added for the analysis of the shells (methods run: r²SCAN) used 92 vCPU-seconds.", "Of these, the runs added for the analysis of the Fermi level (methods run: r²SCAN) used 56 vCPU-seconds.", "A calculation may also rest on runs that weren't added for it."]}}